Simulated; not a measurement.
{"material": "anatase TiO₂ with 7 Sn for Ti in 8 formula units, with its cations in a quasi-random order, stress-free", "wanted": "its permittivity, soft modes and gap, as a capacitor's dielectric", "series": ["anatase TiO₂ with n times 1 Sn for Ti, with its cations in a quasi-random order, stress-free: the share changes", "anatase TiO₂ with 7 M for Ti in 8 formula units, with its cations in a quasi-random order, stress-free: M changes"], "method": "Plane-wave PAW DFT in VASP 6.6.1 (a patched build, r10), at 0 K and without spin, in a neutral periodic cell, TiSn₇O₁₆. It has a cutoff of 600 eV, mostly the GW potentials, a correction for Pulay stress, and 8 k-points, moved a quarter of a step off Γ. Its cations' order is the one in that cell whose pair correlations are nearest to a random alloy's. The learned potential PET-MAD searched for distortions from 34 shaken starts, and PBEsol relaxed its lowest minimum. Each functional relaxed the atoms and the lattice itself, and went on downhill wherever a vibration at Γ was unstable, alone or with a strain, whose stiffness was taken from the learned potential. So only distortions with this cell's period were tried. Force constants are by central differences: along all 69 directions in PBEsol, and along the soft and polar ones (16 in r²SCAN+rVV10 and 14 in the LDA) in the others, with PBEsol's between the rest. Optical permittivities and Born charges are by perturbation theory, which VASP doesn't have for meta-GGAs. So each permittivity that is labelled r²SCAN+rVV10 has that functional's structure and forces, but PBEsol's optical part and Born charges on that structure. For fields of 1 MV/cm, the atoms are relaxed at fixed strain under the field's forces on their zero-field Born charges, with the symmetry that the field leaves. Gaps are on a finer mesh through Γ. A hybrid's is for the r²SCAN+rVV10 structure, as PBEsol's gap there plus the hybrid's change from it on a coarse mesh. The dielectric-dependent hybrid is PBE0 with its share of exact exchange set to 1 over PBEsol's mean optical permittivity there.", "definitions": "Permittivities are relative and at fixed strain, for one domain with classical ions at 0 K, and have no part from moving walls, hopping defects or carriers. a, b and c are the conventional axes of the ideal anatase structure, as this cell deforms them. Where it shears them, values along a, b and c are along the three perpendicular directions that lie nearest to them. A mean is a third of the trace. A numerical range is for every force constant being 0.1 eV/Å² stiffer or softer, and a permittivity is given as over a value where a direction that carries a dipole is too flat to resolve. The permittivity between two fields is the change in electric displacement over the change in field, each applied to the relaxed cell. An axis's soft mode is the lowest transverse vibration that gives at least a tenth of the ions' permittivity along it, or else the one that gives most. Where several give about a tenth, a slight change in the forces can change which that is. A negative frequency is an imaginary one. A polar distortion is one that allows a polarisation which the ions on their ideal sites wouldn't, and may be only a dopant's off-centring. Shifts are from the nearest ideal sites, less the anions' mean shift. Their polarisation has no part from the electrons, and includes that of the atoms that move around a dopant or vacancy, which isn't ferroelectricity. Space groups hold within 0.012 Å, and coordinations are Hoppe's effective ones. A cell's framework is the bonds of the cations on Ti's sites, up to 1.3 times each one's mean length. The cell counts as its phase while it keeps most of the ideal framework's bonds, gains few others, and keeps roughly its shape, so it may be tilted, distorted, or rebuilt around a dopant.", "known_errors": ["Against measurements, where the first method is judged by marks that were set beforehand. In these checks alone, a cell with any polar distortion counts as having a 1/ε of 0, since none of the measured crystals is ferroelectric.", "1/ε of rutile, anatase, SnO₂ and GeO₂ at room temperature, in r²SCAN+rVV10, PBEsol and the LDA: 7 values are off by a mean 27%, 31% and 21%, or with signs −23%, −31% and −19% (mark 20%). That misses.", "1/ε of rutile, titanates and BaZrO₃ under 50 K, in r²SCAN+rVV10, PBEsol and the LDA: 6 values are off by a mean 32%, 49% and 31%, or with signs −27%, −49% and −2.7% (mark 20%). That misses.", "1/ε between undoped oxides or their axes, in r²SCAN+rVV10, PBEsol and the LDA: 20 changes are off by 23%, 24% and 26% of their mean size (mark 50%); the sign is right in 20, 20 and 20 of 20 (mark 80%). That passes. Scored again afterwards, with each polar cell's own permittivity: 20 changes are off by 24%, 26% and 26% of their mean size; the sign is right in 20, 19 and 20 of 20.", "1/ε with doping or alloying, in rutile, perovskites and MgO, where Al in rutile has only a sign, in r²SCAN+rVV10, PBEsol and the LDA: 7 changes are off by 132%, 122% and 136% of their mean size (mark 50%); the sign is right in 8, 5 and 7 of 10 (mark 80%). That misses. Scored again afterwards, with each polar cell's own permittivity: 7 changes are off by 62%, 72% and 63% of their mean size; the sign is right in 8, 6 and 7 of 10.", "SrTiO₃'s permittivity between ±1 MV/cm at room temperature, from a fit that is probably extrapolated, and which of two directions in rutile a field lowers more, in r²SCAN+rVV10, PBEsol and the LDA: 1 value is off by 39%, 54% and 17%, or with signs 39%, 54% and 17% (mark 30%); the sign is right in 1, 1 and 1 of 1 (mark 100%). That misses.", "Undoped oxides' soft modes at room temperature, in r²SCAN+rVV10, PBEsol and the LDA: 11 values are off by a mean 17%, 27% and 15%, or with signs −14%, −27% and −9% (mark 15%). That misses.", "Undoped oxides' lattice constants at room temperature, in r²SCAN+rVV10, PBEsol and the LDA: 12 values are off by a mean 0.2%, 0.3% and 1.2%, or with signs −0.2%, −0.3% and −1.2% (mark 0.5%). That passes.", "Undoped oxides' optical permittivity, which for the first method is PBEsol's on its structure, in r²SCAN+rVV10, PBEsol and the LDA: 7 values are off by a mean 15%, 16% and 15%, or with signs 15%, 16% and 15% (mark 10%). That misses.", "Undoped oxides' gaps, mostly optical ones, in HSE06, the dielectric-dependent hybrid, r²SCAN+rVV10, PBEsol and the LDA: 18 values are off by a mean 8%, 6%, 29%, 42% and 40%, or with signs −2.6%, 3.0%, −29%, −42% and −40% (mark 10%); 11 changes are off by 38%, 20%, 38%, 48% and 43% of their mean size (mark 50%); the sign is right in 10, 11, 10, 9 and 10 of 11 (mark 80%). That passes.", "A ferroelectric cell's permittivity is that of one frozen domain. So a dopant or strain that makes it more polar can lower it here, and yet raise it at room temperature, by bringing the Curie point nearer. No such permittivity has a check against measurements.", "A finer k-mesh moved a soft mode's force constant by up to 0.1 eV/Å² in rutile, anatase and SrTiO₃, which is about 3% of a permittivity of 100, and 30% of one of 1,000. Equivalent axes can differ by as much. Four cases were repeated whole on finer meshes, which moved their gaps by under 1%.", "In the first 63 repeats in Quantum ESPRESSO, with other potentials, PBEsol's 1/ε differed by a median 3%. Soft crystals differed more: KTaO₃'s permittivity was about 330 here and 2,500 there, and BaO's 109 and 75.", "A doped cell is one arrangement, and not an average over them. So the arrangement, and the cell's shape, can decide the sign of a change, and of a trend with the share.", "The learned potential slightly favours polar forms. Of the first 135 cells that were searched again from another seed, two ended lower, by 1 and 4 meV per formula unit. "], "static_permittivity_along_a_b_c": {"r²SCAN+rVV10": [12.0, 12.0, 9.49], "PBEsol": [12.9, 12.9, 9.69], "LDA": [12.0, 12.0, 9.46]}, "mean_static_permittivity": {"r²SCAN+rVV10": 11.2, "PBEsol": 11.8, "LDA": 11.2}, "optical_permittivity_along_a_b_c": {"PBEsol on the r²SCAN+rVV10 structure": [4.35, 4.35, 4.41], "PBEsol": [4.39, 4.39, 4.46], "LDA": [4.29, 4.29, 4.37]}, "along b (the most polarisable axis in PBEsol)": {"static_permittivity's_numerical_range": {"r²SCAN+rVV10": [11.9, 12.1], "PBEsol": [12.8, 13.0], "LDA": [11.9, 12.1]}, "permittivity_between_fields_of_±1_MV_per_cm": {"r²SCAN+rVV10": 12.1, "PBEsol": 12.9, "LDA": 12.0}, "polarisation_gained_in_each_field_uC_per_cm2": {"r²SCAN+rVV10": [0.98, 0.98], "PBEsol": [1.06, 1.06], "LDA": [0.97, 0.97]}, "energy_stored_in_each_field_J_per_cm3": {"r²SCAN+rVV10": [0.49, 0.49], "PBEsol": [0.53, 0.53], "LDA": [0.48, 0.48]}}, "soft_mode_along_a_b_c_per_cm": {"r²SCAN+rVV10": [260, 260, 437], "PBEsol": [241, 241, 429], "LDA": [246, 246, 440]}, "its_share_of_the_ions'_permittivity": {"r²SCAN+rVV10": [0.26, 0.26, 0.9], "PBEsol": [0.27, 0.27, 0.87], "LDA": [0.28, 0.28, 0.9]}, "the_cell's_lowest_and_highest_optical_vibration_per_cm": {"PBEsol": [51, 745]}, "gap_eV": {"r²SCAN+rVV10": 2.62, "PBEsol": 1.87, "LDA": 2.08, "HSE06": 3.73, "dielectric-dependent hybrid": 4.26}, "dielectric-dependent_hybrid's_share_of_exact_exchange": 0.229, "space_group": {"r²SCAN+rVV10": "P-42m", "PBEsol": "P-42m", "LDA": "P-42m"}, "a_b_c_A": {"r²SCAN+rVV10": [3.959, 3.959, 10.17], "PBEsol": [3.971, 3.971, 10.252], "LDA": [3.934, 3.934, 10.188]}, "angles_deg": {"r²SCAN+rVV10": [90.0, 90.0, 90.0], "PBEsol": [90.0, 90.0, 90.0], "LDA": [90.0, 90.0, 90.0]}, "volume_per_formula_unit_A3": {"r²SCAN+rVV10": 39.85, "PBEsol": 40.41, "LDA": 39.42}, "mean_polar_shift_of_Ti_along_a_b_c_A": {"r²SCAN+rVV10": [0.0, 0.0, 0.0], "PBEsol": [0.0, 0.0, 0.0], "LDA": [0.0, 0.0, 0.0]}, "what_explains_them_in_r²SCAN+rVV10": {"by_element": {"Sn": {"mean_bond_A": 2.055, "shortest_bond_A": 2.031, "coordination": 6.0, "largest_shift_A": 0.03, "mean_PBEsol_born_charge_along_a_b_c_e": [4.24, 4.24, 4.24]}, "Ti": {"mean_bond_A": 1.978, "shortest_bond_A": 1.97, "coordination": 6.0, "largest_shift_A": 0.0, "mean_PBEsol_born_charge_along_a_b_c_e": [5.3, 5.3, 4.65]}, "O": {"largest_shift_A": 0.12, "mean_PBEsol_born_charge_along_a_b_c_e": [-2.19, -2.19, -2.15]}}, "framework's_bonds": {"ideal": 48, "lost": 0, "new": 0}, "valence_edge": {"over_the_mean_potential_at_the_oxygen_cores_eV": 122.24, "elements'_shares": {"O": 0.97}}, "conduction_edge": {"over_the_mean_potential_at_the_oxygen_cores_eV": 124.86, "elements'_shares": {"Sn": 0.51, "O": 0.47}}}, "changes": {"from": "anatase TiO₂, stress-free", "1000 over the mean static permittivity": {"r²SCAN+rVV10": 68.5, "PBEsol": 65.1, "LDA": 67.3, "methods_agree_on_the_sign": "yes"}, "the permittivity between fields of ±1 MV/cm along the most polarisable axis": {"r²SCAN+rVV10": -45.2, "PBEsol": -49.7, "LDA": -41.1, "methods_agree_on_the_sign": "yes"}, "the gap, in eV": {"r²SCAN+rVV10": 0.07, "PBEsol": -0.27, "LDA": -0.03, "HSE06": 0.04, "dielectric-dependent hybrid": 0.76, "methods_agree_on_the_sign": "no"}}, "r²SCAN+rVV10_structure": {"cell_A": [[3.959, 3.959, 0.0], [3.959, -3.959, 0.0], [0.0, 0.0, -10.17]], "fractional_positions": {"Sn": "0.0000 0.5000 0.5000; 0.5000 0.0000 0.5000; 0.2480 0.2480 0.2471; 0.2480 0.7520 0.7529; 0.7520 0.2480 0.7529; 0.7520 0.7520 0.2471; 0.5000 0.5000 0.0000", "Ti": "0.0000 0.0000 0.0000", "O": "0.0000 0.5000 0.2949; 0.0000 0.5000 0.7051; 0.0000 0.0000 0.8038; 0.5000 0.0000 0.2949; 0.2428 0.2428 0.0424; 0.2493 0.2493 0.4523; 0.5000 0.0000 0.7051; 0.0000 0.0000 0.1962; 0.2493 0.7507 0.5477; 0.2428 0.7572 0.9576; 0.5000 0.5000 0.7983; 0.7507 0.2493 0.5477; 0.7572 0.7572 0.0424; 0.7507 0.7507 0.4523; 0.7572 0.2428 0.9576; 0.5000 0.5000 0.2017"}}, "run_times": ["a search with the learned potential PET-MAD (24 atoms): 62 s on 16 vCPUs (AMD EPYC).", "PBEsol relaxation in VASP, 2 runs (24 atoms): 164 to 233 s each on 16 vCPUs (AMD EPYC).", "PBEsol forces on displaced atoms in VASP (24 atoms): 1,425 s on 16 vCPUs (AMD EPYC).", "r²SCAN+rVV10 relaxation in VASP (24 atoms): 868 s on 16 vCPUs (AMD EPYC).", "PBEsol permittivity and Born charges by perturbation theory in VASP, 2 runs (24 atoms): 962 to 1,168 s each on 16 vCPUs (AMD EPYC).", "r²SCAN+rVV10 forces on displaced atoms in VASP, 2 runs (24 atoms): 663 to 1,286 s each on 16 vCPUs (AMD EPYC).", "r²SCAN+rVV10 relaxation under constant forces in VASP (24 atoms): 939 s on 16 vCPUs (AMD EPYC).", "r²SCAN+rVV10 levels on a fine mesh in VASP (24 atoms): 822 s on 16 vCPUs (AMD EPYC).", "PBEsol relaxation under constant forces in VASP (24 atoms): 155 s on 16 vCPUs (AMD EPYC).", "PBEsol levels on a fine mesh in VASP, 2 runs (24 atoms): 286 to 316 s each on 16 vCPUs (AMD EPYC).", "LDA relaxation in VASP (24 atoms): 288 s on 16 vCPUs (AMD EPYC).", "LDA forces on displaced atoms in VASP (24 atoms): 786 s on 16 vCPUs (AMD EPYC).", "LDA permittivity and Born charges by perturbation theory in VASP (24 atoms): 773 s on 16 vCPUs (AMD EPYC).", "LDA relaxation under constant forces in VASP (24 atoms): 94 s on 16 vCPUs (Intel Xeon).", "LDA levels on a fine mesh in VASP (24 atoms): 192 s on 16 vCPUs (Intel Xeon).", "HSE06 single point in VASP (24 atoms): 1,043 s on 32 vCPUs (AMD EPYC).", "dielectric-dependent hybrid single point in VASP (24 atoms): 758 s on 32 vCPUs (AMD EPYC)."]}